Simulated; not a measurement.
{"material": "amorphous Hf₅₈Zr₄₂ oxynitride with 35% N", "family": "amorphous high-κ oxides", "design": {"base": "Hf", "second": "Zr", "second_percent": 42, "third": null, "third_percent": 0, "fourth": null, "fourth_percent": 0, "nitrogen": 35}, "nominal_atomic_percent": {"Hf": 21.46, "N": 22.05, "O": 40.94, "Zr": 15.54}, "method": "One cell of this glass, which learned potentials quenched from the melt and DFT then relaxed. One cell's values scatter about the glass's. Springs kept the hot anions from pairing. So fast a quench leaves more disorder than a real glass has, and the composition may really crystallise or unmix. VASP then calculated the cells in r²SCAN+rVV10 at one k-point, without spin. A cell counts as relaxed if no force is over 0.15 eV/Å. A learned potential proposes how the ions follow a strain or a field, and directions in which it slides are pinned. That can leave one cell's modulus a fifth too high. The moduli are Voigt's averages, an upper bound. Neighbours are counted within 1.32 times the cation's usual distance to its three nearest anions, and their means are over the cations. The mean bond length averages each kind of bond's median. The formation energy is from the elements' crystals and molecules, whose runs had their own cutoff and k-meshes, with no correction. The electrons' responses are plain r²SCAN's. The spectrum is of independent electrons on a finer mesh, with the empty bands raised by HSE06's shift. Tauc's line is fitted where α is 30,000 to 200,000 per cm, and no gap is given where it ends well below the cells' lowest transitions. The index is at 633 nm, from ε∞ in a finite field, with that spectrum's dispersion.", "check_against_measurements": {"summary": "Against measurements on dense films and bulk glasses of oxides and oxynitrides, this method's mean error, and its root-mean-square error in a change, were: density 1% low and 5% (45 cases); Young's modulus 18% low and 21% (29 cases); index 1% high and 3% (34 cases); dielectric constant κ 3% low and 37% (76 cases); Tauc gap 13% low and 23% (31 cases, and 1 with no value). Over amorphous materials of all sorts, they were 1% high and 2% for 50 bond lengths, and 1% high and 13% for 53 coordination numbers. No formation energy or thermal conductivity was compared.", "properties": {"density": {"bar": "met", "least_change_taken_as_resolved": "12%"}, "Young's modulus": {"bar": "missed, with an error in a change of 21% (23% among films), against a bar of 11% and 64% for predicting no change", "least_change_taken_as_resolved": "26%"}, "refractive index": {"bar": "missed, with an error in a change of 4.1% among films, against a bar of 3.5% and 19% for predicting no change", "least_change_taken_as_resolved": "7%"}, "dielectric constant κ": {"bar": "missed, with an error in a change of 37% (45% among films), against a bar of 15% and 90% for predicting no change", "least_change_taken_as_resolved": "57%"}, "Tauc gap": {"bar": "missed, with an error in a change of 23%, against a bar of 9% and 39% for predicting no change", "least_change_taken_as_resolved": "26%"}, "mean bond length": {"bar": "missed, with an error in a change of 2.7% among films, against a bar of 2% and 22% for predicting no change", "least_change_taken_as_resolved": "4%"}, "mean coordination number": {"bar": "missed, with an error in a change of 13% (15% among films), against a bar of 10% and 69% for predicting no change", "least_change_taken_as_resolved": "17%"}}}, "known_limit": "In the comparison with measurements, five of nine films with much La or Zr had a calculated κ of 1.6 to 1.8 times the measured one, though two of LaLuO₃ had a third too little. So a rise in κ that comes from adding either may not be real.", "atoms_in_the_cell": {"Hf": 22, "N": 22, "O": 41, "Zr": 15}, "density_g_per_cm3": 8.178, "youngs_modulus_gpa": 147.57, "mean_coordination": 6.054, "mean_bond_length_angstrom": 2.139, "formation_energy_ev_per_atom": -2.964, "static_dielectric_constant": 23.726, "refractive_index": 2.416, "tauc_gap_ev": 3.492, "bulk_modulus_gpa": 146.838, "shear_modulus_gpa": 55.373, "electronic_dielectric_constant": 5.509, "hse06_gap_between_levels_at_gamma_ev": 3.316, "failures": [], "structure_from_the_learned_potential": {"cubic_cell_side_angstrom": 10.837, "positions_angstrom": {"Hf": [[3.886, 4.611, 3.828], [5.112, 7.827, 4.243], [9.098, 1.907, 9.748], [8.481, 1.4, 6.652], [8.962, 9.523, 9.687], [9.749, 9.128, 4.577], [7.894, 8.514, 1.995], [5.459, 5.842, 6.669], [10.268, 0.5, 2.205], [9.458, 6.257, 10.54], [3.869, 3.325, 0.148], [0.827, 3.789, 10.832], [6.928, 4.307, 9.067], [2.41, 1.389, 5.468], [1.861, 6.529, 5.87], [2.442, 6.333, 1.377], [2.409, 6.849, 8.957], [4.115, 0.247, 8.711], [6.162, 0.916, 0.341], [4.594, 9.002, 0.955], [1.051, 1.501, 8.29], [7.66, 5.742, 3.939]], "N": [[5.435, 5.731, 4.506], [3.687, 1.598, 7.077], [3.303, 7.902, 5.011], [9.899, 0.449, 8.369], [7.529, 8.841, 8.277], [5.153, 10.044, 10.179], [9.817, 8.428, 6.576], [10.743, 3.059, 9.102], [0.224, 5.23, 5.315], [9.368, 4.652, 3.173], [8.734, 10.112, 2.883], [0.226, 5.6, 0.872], [5.403, 3.907, 7.445], [8.402, 10.54, 5.536], [8.561, 7.998, 0.196], [1.569, 5.36, 7.815], [4.138, 4.918, 1.753], [2.091, 10.758, 9.256], [9.515, 5.8, 8.535], [6.728, 6.215, 8.373], [4.133, 6.65, 8.069], [8.976, 7.438, 3.549]], "O": [[9.353, 1.973, 3.262], [6.521, 7.134, 2.603], [7.387, 2.686, 10.717], [7.031, 1.612, 2.13], [2.068, 5.592, 3.331], [1.48, 2.899, 6.751], [3.301, 4.999, 5.846], [0.413, 10.25, 3.619], [6.805, 4.428, 2.552], [7.901, 0.234, 10.383], [0.697, 7.845, 4.599], [6.355, 7.716, 6.0], [9.993, 2.535, 0.748], [1.126, 0.244, 6.505], [1.79, 7.987, 7.369], [4.11, 2.673, 4.506], [6.494, 0.86, 7.276], [5.363, 4.509, 10.296], [2.149, 3.075, 1.305], [7.144, 2.065, 5.077], [1.143, 7.856, 2.076], [2.488, 2.893, 9.43], [7.914, 5.091, 0.171], [3.841, 7.721, 2.469], [8.113, 2.841, 8.212], [5.89, 9.854, 4.535], [1.21, 0.731, 1.233], [3.008, 0.053, 4.084], [2.709, 7.983, 10.728], [6.204, 9.876, 1.847], [4.935, 1.848, 9.797], [0.098, 8.621, 9.477], [4.428, 1.765, 1.426], [10.21, 10.3, 0.428], [9.785, 2.817, 6.095], [1.411, 2.283, 3.852], [2.969, 10.04, 1.632], [4.827, 9.513, 7.611], [7.856, 5.522, 5.909], [5.445, 7.355, 0.077], [2.54, 5.217, 10.444]], "Zr": [[0.399, 9.4, 7.551], [5.666, 8.01, 8.955], [10.613, 4.457, 7.377], [8.388, 7.008, 7.263], [5.432, 2.322, 6.2], [2.738, 1.248, 2.37], [10.572, 3.417, 4.368], [5.912, 5.633, 1.126], [8.293, 3.232, 1.849], [2.216, 8.905, 3.565], [6.631, 9.721, 6.564], [3.111, 3.92, 7.673], [7.239, 0.386, 3.76], [10.77, 6.307, 3.23], [1.366, 9.765, 0.067]]}}, "structure_relaxed_by_dft": {"cubic_cell_side_angstrom": 10.832, "positions_angstrom": {"Hf": [[3.872, 4.628, 3.81], [5.119, 7.824, 4.228], [9.08, 1.913, 9.754], [8.438, 1.402, 6.632], [8.969, 9.532, 9.676], [9.766, 9.124, 4.568], [7.897, 8.519, 1.98], [5.4, 5.859, 6.655], [10.277, 0.525, 2.208], [9.452, 6.244, 10.548], [3.85, 3.341, 0.151], [0.817, 3.769, 0.021], [6.807, 4.216, 9.014], [2.37, 1.367, 5.456], [1.859, 6.529, 5.848], [2.446, 6.35, 1.362], [2.401, 6.841, 8.956], [4.137, 0.266, 8.696], [6.158, 0.939, 0.338], [4.593, 9.025, 0.959], [1.03, 1.472, 8.286], [7.663, 5.753, 3.941]], "N": [[5.442, 5.727, 4.505], [3.67, 1.613, 7.049], [3.313, 7.882, 5.014], [9.91, 0.428, 8.403], [7.544, 8.809, 8.27], [5.149, 10.084, 10.189], [9.832, 8.42, 6.563], [10.729, 3.064, 9.108], [0.234, 5.209, 5.292], [9.354, 4.657, 3.157], [8.746, 10.118, 2.879], [0.234, 5.593, 0.906], [5.378, 3.892, 7.411], [8.383, 10.521, 5.539], [8.561, 7.983, 0.185], [1.594, 5.34, 7.794], [4.134, 4.953, 1.75], [2.102, 10.757, 9.249], [9.597, 5.862, 8.545], [6.733, 6.154, 8.368], [4.152, 6.688, 8.106], [8.985, 7.44, 3.527]], "O": [[9.318, 1.971, 3.271], [6.531, 7.137, 2.607], [7.366, 2.692, 10.704], [7.008, 1.623, 2.129], [2.082, 5.642, 3.345], [1.462, 2.88, 6.75], [3.337, 5.014, 5.859], [0.428, 10.255, 3.615], [6.78, 4.427, 2.577], [7.905, 0.232, 10.39], [0.706, 7.839, 4.578], [6.36, 7.691, 6.003], [9.981, 2.514, 0.76], [1.112, 0.217, 6.503], [1.811, 7.961, 7.367], [4.063, 2.668, 4.454], [6.453, 0.858, 7.238], [5.324, 4.527, 10.304], [2.152, 3.088, 1.345], [7.155, 2.08, 5.065], [1.142, 7.876, 2.046], [2.474, 2.885, 9.44], [7.92, 5.072, 0.223], [3.848, 7.755, 2.483], [8.094, 2.812, 8.206], [5.887, 9.836, 4.539], [1.216, 0.758, 1.205], [3.013, 0.046, 4.09], [2.728, 7.973, 10.73], [6.21, 9.88, 1.856], [4.953, 1.89, 9.766], [0.114, 8.63, 9.484], [4.425, 1.773, 1.404], [10.204, 10.27, 0.464], [9.782, 2.798, 6.112], [1.365, 2.243, 3.84], [2.962, 10.045, 1.646], [4.845, 9.498, 7.64], [7.936, 5.519, 5.888], [5.455, 7.377, 0.107], [2.517, 5.201, 10.446]], "Zr": [[0.419, 9.37, 7.554], [5.689, 7.98, 8.974], [10.613, 4.454, 7.384], [8.405, 6.983, 7.269], [5.407, 2.319, 6.13], [2.744, 1.259, 2.37], [10.536, 3.398, 4.376], [5.941, 5.642, 1.12], [8.263, 3.253, 1.851], [2.218, 8.908, 3.556], [6.623, 9.696, 6.561], [3.094, 3.872, 7.656], [7.241, 0.372, 3.738], [10.771, 6.292, 3.204], [1.364, 9.762, 0.086]]}}, "run_times": ["melt and quench on the learned potential PET-MAD-S 1.6 (with VASP's single points, to correct its pressure), 6 runs (100 atoms): 2,975 to 8,507 s each on 4 vCPUs (AMD EPYC, Intel Xeon).", "r²SCAN+rVV10 relaxation in VASP, 6 runs (100 atoms): 382 to 1,646 s each on 16 vCPUs (AMD EPYC, Intel Xeon).", "r²SCAN response to a field in VASP, 4 runs (100 atoms): 1,840 to 3,181 s each on 16 vCPUs (AMD EPYC).", "r²SCAN+rVV10 force constants in VASP, 4 runs (100 atoms): 561 to 1,147 s each on 16 vCPUs (AMD EPYC, Intel Xeon).", "r²SCAN+rVV10 elastic constants in VASP, 6 runs (100 atoms): 847 to 4,315 s each on 16 vCPUs (AMD EPYC, Intel Xeon).", "HSE06 levels in VASP, 4 runs (100 atoms): 235 to 315 s each on 16 vCPUs (AMD EPYC).", "r²SCAN optical spectrum in VASP, 4 runs (100 atoms): 586 to 1,184 s each on 16 vCPUs (AMD EPYC, Intel Xeon)."]}